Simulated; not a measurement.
{"formula": "Ni4CoO8", "space_group": "C2/m", "property": "magnetic moments under pressure", "method": {"name": "r²SCAN+U (U = 2.4 eV on Ni and 2.3 eV on Co), from cells of slightly less and more volume with the shape and atoms relaxed, at 0 K", "program": "dft", "known_error": "In our tests of r²SCAN on three strongly magnetic metals, the net moment's fall with pressure was within 12% of the measured one in two of them, but three times too small in YFe₂, and in 29 crystals whose d ln m/d ln V was 1 or more, another meta-GGA found no magnetic order in half, and typically differed by a factor of two in the rest."}, "notes": ["The remaining notes are on the crystal's structure and ground state.", "r²SCAN+U can choose the wrong magnetic order, or give one to a crystal that really has none."], "caution": "The crystal's structure or ground state is in some doubt; see the notes after the results.", "values": {"log_moment_slope_with_log_volume": 0.79, "hydrostatic_bulk_modulus_GPa": 121}, "structure": {"cell": {"a": 9.774, "b": 5.6, "c": 5.719, "beta": 124.12}, "sites": [["Ni", "2a", 0, 0, 0], ["Ni", "2d", 0, 0.5, 0.5], ["Ni", "4e", 0.25, 0.25, 0], ["Co", "2b", 0, 0.5, 0], ["O", "4i", 0.2489, 0, 0.2135], ["O", "4i", 0.2655, 0, 0.7981], ["O", "8j", 0.0208, 0.2637, 0.7876]], "relaxed_in": "r²SCAN+U (U = 2.4 eV on Ni and 2.3 eV on Co)", "starting_structure": "a calculated one from the Materials Project"}, "ground_state": {"method": "r²SCAN+U", "program": "dft", "energy_above_hull_meV_per_atom": 75, "magnetic_order": "ferromagnetic"}, "notes_on_the_results": {"notes": ["With 2% less and more volume (steps of 0.02 in ln V), and the shape and atoms relaxed, in the same magnetic order, the pressure changes by +2.55 and −2.30 GPa, which is a bulk modulus of 121 GPa. Each 1% of volume changes a by 0.18%, b by 0.17% and c by 0.50%, and the angles too.", "The integral of the spin density's size, which is 0.27 μB per atom, changes by −1.52% when squeezed and by +1.64% when stretched, so d ln m/d ln V is 0.79. The net moment doesn't change.", "The remaining notes are on the crystal's structure and ground state.", "The crystal comes out as a metal with its U, which suits insulators: a U favours moments, and an order of charges or orbitals that would open a gap can be missed."]}, "run_times": {"this_property": ["r²SCAN+U relaxation in a fixed cell, 7 runs (13 atoms, 700 k-points, spin-polarised): from 45 s to 99 s (both of those: 4 steps) on 16 vCPUs (AMD EPYC), summing to 7.7 min."]}}